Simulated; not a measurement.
{"formula": "CaTlH", "space_group": "P4/nmm", "property": "relaxed structure and formation energy", "method": {"name": "r²SCAN", "program": "our DFT code", "known_error": "On compounds other than oxides and halides in our tests, it missed measured formation enthalpies by 0.06 eV per atom and volumes by 1.6% on average. Its competing phases and elements may have used any of our builds. Put on one zero, their energies agreed within 0.13 meV per atom in nine of ten, but about one magnetic run in fifty ended in another state."}, "notes": ["A learned potential took the relaxation's first steps, and DFT finished it. No distortion of lower symmetry was looked for, except any that an order of spins or orbitals brings, so the crystal may be unstable against one.", "The values with spin–orbit coupling rest on a further run, with no atom moved. All the others leave it out. In our tests on six compounds, our DFT code and VASP differed by 0.01 eV per atom on average in the coupling's effect on the formation energy.", "The hull is built from a list of measured and predicted phases of these elements, in the same method. Most of those were relaxed by a learned potential and then loosely by DFT, which in a few left the potential's cell as it was.", "Without spin–orbit coupling, which lowers free atoms of Tl, Pb, Bi and Po, the cohesive energy is too high.", "The states at the Fermi level are averaged over about 0.1 eV.", "The formation energy leaves out zero-point energy, which matters with so much hydrogen.", "The formation energy is relative to fcc Ca, hcp Tl and H₂ molecules.", "Our list of phases has no other structure of this formula, so none was compared."], "values": {"formation_energy_eV_per_atom": -0.523, "energy_above_hull_meV_per_atom": 0, "cohesive_energy_eV_per_atom": 2.69, "band_gap_eV": 0.0, "states_at_fermi_level_per_eV_per_atom": 0.25, "unenhanced_sommerfeld_coefficient_mJ_per_K2_per_mol_of_atoms": 0.6, "density_g_per_cm3": 6.65, "volume_Å3_per_atom": 20.42, "magnetic_order": "none", "formation_energy_with_spin_orbit_eV_per_atom": -0.552, "band_gap_with_spin_orbit_eV": 0.0, "states_at_fermi_level_with_spin_orbit_per_eV_per_atom": 0.24, "dimensions_of_bonding": 3, "is_polar": false, "nearest_neighbours_Å": {"Ca–H": 2.28, "Tl–Tl": 3.25}, "neighbours": {"Ca": "4 H at 2.28 Å, 5 Tl (4 at 3.39 and 1 at 3.79 Å) and 4 Ca at 3.65 Å", "Tl": "4 Tl at 3.25 Å and 5 Ca (4 at 3.39 and 1 at 3.79 Å)", "H": "4 Ca at 2.28 Å [HCa₄ tetrahedron, angles 107 to 115°]"}, "lowest_mixture_of_other_formulas": [{"formula": "CaH2", "space_group": "Pnma", "share_of_atoms": 0.5, "formation_energy_eV_per_atom": -0.673, "structure_is_from": "the Materials Project"}, {"formula": "CaTl2", "space_group": "P6_3/mmc", "share_of_atoms": 0.5, "formation_energy_eV_per_atom": -0.371, "structure_is_by_analogy": true}], "energy_above_that_mixture_meV_per_atom": -2}, "structure": {"origin_choice": 2, "cell": {"a": 3.853, "c": 8.253}, "sites": [["Ca", "2c", 0.25, 0.25, 0.1474], ["Tl", "2c", 0.25, 0.25, 0.6073], ["H", "2a", 0.75, 0.25, 0]], "relaxed_in": "r²SCAN", "before_relaxation": {"source": "a calculated one from the Open Quantum Materials Database", "space_group": "P4/nmm", "origin_choice": 2, "cell": {"a": 3.875, "c": 8.222}, "sites": [["Ca", "2c", 0.25, 0.25, 0.1459], ["Tl", "2c", 0.25, 0.25, 0.6099], ["H", "2a", 0.75, 0.25, 0]]}}, "notes_on_the_results": {"notes": ["Through its 4 H, Ca shares edges with 4 Ca, and corners with 4 Ca (Ca–H–Ca 115°). That count leaves out Tl.", "The relaxed crystal is itself among the listed phases, one from OQMD.", "No moments survive from a start with parallel spins."]}, "run_times": {"relaxation_and_ground_state": ["The learned potential PET-MAD, first guess at the structure, which DFT may not use (6 atoms): 11 s on 4 vCPUs (Intel Xeon).", "Our DFT code, r²SCAN single point, 4 runs (6 atoms): from 3 s (294 k-points, light settings) to 8 s (294 k-points, spin-polarised, light settings) on 4 vCPUs, summing to 22 s.", "Our DFT code, r²SCAN relaxation, 2 runs (6 atoms): 15 s (294 k-points, 8 steps) and 17 s (648 k-points, 6 steps) on 4 vCPUs (Intel Xeon Platinum 8488C).", "Our DFT code, r²SCAN single point with band energies (6 atoms, 384 k-points, bands at 178 k-points): 10 s on 4 vCPUs (Intel Xeon Platinum 8488C).", "Our DFT code, r²SCAN single point with density of states (6 atoms, 144 k-points, 1,152-point k-mesh for the density of states): 11 s on 4 vCPUs (Intel Xeon Platinum 8488C).", "Our DFT code, r²SCAN+SOC single point with density of states (6 atoms, 144 k-points, 1,152-point k-mesh for the density of states): 21 s on 4 vCPUs (Intel Xeon Platinum 8488C).", "Together these used 7.1 vCPU-minutes."]}}